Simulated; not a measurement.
{"formula": "K3TaO4", "space_group": "Fmm2", "property": "relaxed structure and formation energy", "method": {"name": "r²SCAN", "program": "dft", "known_error": "On oxides and halides in our tests, it missed measured formation enthalpies by 0.07 eV per atom and volumes by 1% on average. Its competing phases and elements may have used any of our builds. Put on one zero, their energies agreed within 0.13 meV per atom in nine of ten, but about one magnetic run in fifty ended in another state."}, "notes": ["The values with spin–orbit coupling rest on a further run, with no atom moved. All the others leave it out.", "The hull is built from a list of measured and predicted phases of these elements, in the same method. Most of those were relaxed by a learned potential and then loosely by DFT, which in a few left the potential's cell as it was.", "In our tests the cohesive energies of 22 transition metals missed by 0.4 eV per atom on average, and a compound carries its elements' errors in proportion.", "A label such as K1 counts that element's sites, in the structure's order.", "The formation energy is relative to bcc K, bcc Ta and O₂ molecules.", "In a wide-gap oxide of Ti, V, Nb, Ta, Mo or W, the gap in r²SCAN is typically 0 to 15% below the measured edge of absorption, by our tests."], "caution": "Some of these results are doubtful; see the notes after them.", "structure": {"cell": {"a": 8.087, "b": 10.482, "c": 7.043}, "sites": [["K", "4a", 0, 0, 0], ["K", "8b", 0.25, 0.25, 0.1645], ["Ta", "4a", 0, 0, 0.499], ["O", "8c", 0, 0.1547, 0.3662], ["O", "8d", 0.1805, 0, 0.66]], "relaxed_in": "r²SCAN", "before_relaxation": {"source": "a calculated one, made by putting other elements into a structure from the Materials Project or the Crystallography Open Database and relaxing it with the learned potential PET-OMat", "space_group": "Fmm2", "cell": {"a": 9.17, "b": 9.77, "c": 7.472}, "sites": [["K", "4a", 0, 0, 0], ["K", "8b", 0.25, 0.25, 0.2318], ["Ta", "4a", 0, 0, 0.4989], ["O", "8c", 0, 0.159, 0.3577], ["O", "8d", 0.1656, 0, 0.6459]]}}, "values": {"formation_energy_eV_per_atom": -2.422, "energy_above_hull_meV_per_atom": 37, "cohesive_energy_eV_per_atom": 5.16, "band_gap_eV": 4.66, "gap_is_direct": false, "least_direct_gap_eV": 4.78, "density_g_per_cm3": 4.03, "volume_Å3_per_atom": 18.66, "magnetic_order": "none", "formation_energy_with_spin_orbit_eV_per_atom": -2.421, "band_gap_with_spin_orbit_eV": 4.66, "least_direct_gap_with_spin_orbit_eV": 4.78, "dimensions_of_bonding": 3, "is_polar": true, "nearest_neighbours_Å": {"Ta–O": 1.85, "K–O": 2.66}, "neighbours": {"K1": "6 O (2 at 2.80, 2 at 2.82 and 2 at 3.05 Å)", "K2": "6 O (2 at 2.66, 2 at 2.68 and 2 at 3.08 Å)", "Ta": "4 O (2 at 1.85 and 2 at 1.87 Å) [TaO₄ tetrahedron, angles 104 to 120°]", "O1": "1 Ta at 1.87 Å and 5 K (2 at 2.66, 1 at 3.05 and 2 at 3.08 Å)", "O2": "1 Ta at 1.85 Å and 4 K (2 at 2.68, 1 at 2.80 and 1 at 2.82 Å)"}, "shortest_distances_of_other_pairs_Å": {"K–K": 3.51, "K–Ta": 3.51}, "lowest_mixture_of_other_formulas": [{"formula": "K5TaO5", "space_group": "C2/c", "share_of_atoms": 0.688, "formation_energy_eV_per_atom": -2.134, "structure_is_by_analogy": true}, {"formula": "KTaO3", "space_group": "Pm-3m", "share_of_atoms": 0.312, "formation_energy_eV_per_atom": -2.928, "structure_is_from": "the Materials Project"}], "energy_above_that_mixture_meV_per_atom": -40}, "notes_on_the_results": {"notes": ["DFT reaches this structure both by itself and after a learned potential has taken the relaxation's first steps. No distortion of lower symmetry was looked for, except any that an order of spins or orbitals brings, so the crystal may be unstable against one.", "The crystal's relaxation moved far from the starting structure.", "The crystal lies 37 meV per atom above another structure of this formula, one built by analogy with a form of K₃BiO₄, in space group P-1. That structure has a formation energy of −2.459 eV per atom and 17.8 Å³ per atom, and is listed with 16 atoms in its primitive cell. On its own mesh of k-points, that structure's gap is 4.3 eV in r²SCAN.", "No moments survive from a start with parallel spins.", "The band gap is indirect, from the zone-boundary point k = (1, 0, 0) to Γ. The least direct gap lies at Γ. Here k is in the reciprocal axes of the conventional cell."]}, "run_times": {"relaxation_and_ground_state": ["r²SCAN single point, 4 runs (8 atoms): from 6 s (36 k-points) to 24 s (288 k-points) on 4 vCPUs, summing to 48 s.", "r²SCAN relaxation, 3 runs (8 atoms): from 3 s (36 k-points, 2 steps) to 11 s (75 k-points, 5 steps) on 4 vCPUs (Intel Xeon 6975P-C), summing to 24 s.", "r²SCAN single point with band energies, 2 runs (8 atoms, 75 k-points): 8 s (bands at 8 k-points) and 18 s (bands at 88 k-points) on 4 vCPUs (Intel Xeon 6975P-C).", "r²SCAN+SOC single point with band energies (8 atoms, 36 k-points, bands at 10 k-points): 26 s on 4 vCPUs (Intel Xeon Platinum 8259CL).", "Together these used 8.3 vCPU-minutes."]}}